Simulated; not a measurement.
{"formula": "Ca2Co2Rh2IrB4", "space_group": "Fmmm", "property": "plasma frequency and Fermi velocity", "method": {"name": "r²SCAN", "program": "The DFT code and BoltzTraP2 26.3.1", "known_error": "In our tests on 28 metals, its plasma frequencies missed the measured ones by 13% in the median and were mostly too high, most of all in the magnets Fe and FeSn, at 1.7 and 2.6 times the measured."}, "notes": ["BoltzTraP2 interpolated the bands from 264 irreducible k-points. The sums over the Fermi surface are at 300 K, without spin–orbit coupling. The plasma frequency is Drude's, unscreened. All electrons are taken to have one mean free path λ, which isn't calculated. Correlations that make electrons heavier are left out.", "The remaining notes are on the crystal's structure and ground state.", "r²SCAN puts the magnetic metals Cr, Fe and Co too low in energy beside many of their compounds, so one that has been made can seem unstable, most of all where that element is among its competing phases."], "structure": {"cell": {"a": 5.343, "b": 9.719, "c": 10.931}, "sites": [["Ca", "8i", 0, 0, 0.3561], ["Co", "8e", 0.25, 0.25, 0], ["Rh", "8f", 0.25, 0.25, 0.25], ["Ir", "4a", 0, 0, 0], ["B", "16m", 0, 0.1685, 0.1227]], "relaxed_in": "r²SCAN", "starting_structure": "a calculated one from the Open Quantum Materials Database"}, "values": {"plasma_frequency_eV": 3.22, "rms_fermi_velocity_1e5_m_per_s": 3.54, "resistivity_times_mean_free_path_1e-16_ohm_m2": 19.1, "lowest_plasma_frequency_eV": 2.84, "highest_plasma_frequency_eV": 3.49, "resistivity_times_mean_free_path_along_best_axis_1e-16_ohm_m2": 18.0, "resistivity_times_mean_free_path_along_worst_axis_1e-16_ohm_m2": 20.5}, "ground_state": {"method": "r²SCAN", "program": "dft", "energy_above_hull_meV_per_atom": 41, "magnetic_order": "none"}, "notes_on_the_results": {"notes": ["The plasma frequency is 3.49 eV along a, 3.28 along c and 2.84 along b, with a root mean square of 3.22. On their own k-mesh, these sums have 0.41 states per eV and atom at the Fermi level.", "The resistivity times λ is 18.0 × 10⁻¹⁶ Ω m² along a, 18.9 along c and 20.5 along b, with a harmonic mean of 19.1."]}, "run_times": {"this_property": ["r²SCAN single point with band energies, 3 runs (11 atoms, 320 k-points): from 10 s (bands at 99 k-points) to 15 s (bands at 320 k-points) on 16 vCPUs (AMD EPYC), summing to 40 s.", "BoltzTraP2, band interpolation and Boltzmann transport, 2 runs (11 atoms): 3 s (6 bands, 264 irreducible k-points) and 6 s (5 bands, 99 irreducible k-points) on 4 vCPUs (Intel Xeon).", "Together these used 11 vCPU-minutes."]}}